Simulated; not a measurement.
{"formula": "BaScPt2Ga2", "space_group": "P-3m1", "property": "Bader charges", "method": {"name": "r²SCAN, with Bader's analysis of the density", "program": "our DFT code", "known_error": "In our tests on over 100 crystals, our DFT code's and VASP's mean charges of an element differed by 0.01 e in the median, and by about 0.3 e at most, in perchlorates, where our DFT code's match a calculation with all the electrons."}, "notes": ["A Bader charge is not an oxidation state: in a salt it's usually smaller, and in an alloy it also counts how the atoms share the space.", "Our own script averages the atoms' charges, and gives any maximum of the density on a bond between two like atoms of a non-metal or metalloid to those atoms.", "Electrons between the atoms, as in an electride, count as an atom's unless the density has a maximum there.", "The values leave out spin–orbit coupling."], "structure": {"cell": {"a": 4.428, "c": 7.741}, "sites": [["Ba", "1a", 0, 0, 0], ["Sc", "1b", 0, 0, 0.5], ["Pt", "2d", "1/3", "2/3", 0.3218], ["Ga", "2d", "1/3", "2/3", 0.6821]], "relaxed_in": "r²SCAN", "starting_structure": "a calculated one from the Alexandria database"}, "values": {"mean_charges_e": {"Ba": 1.3, "Sc": 1.65, "Pt": -1.59, "Ga": 0.11}, "mean_basin_volumes_Å3": {"Ba": 28.0, "Sc": 10.6, "Pt": 28.6, "Ga": 17.9}}, "ground_state": {"method": "r²SCAN", "program": "our DFT code", "energy_above_hull_meV_per_atom": 9, "magnetic_order": "none"}, "run_times": {"this_property": ["Our DFT code, r²SCAN single point with Bader charges (6 atoms, 847 k-points): 17 s on 4 vCPUs (AMD EPYC)."]}}